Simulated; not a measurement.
{"formula": "NaMnIn2Cl5", "space_group": "Cmc2_1", "property": "electric field gradients and quadrupole couplings", "method": {"name": "r²SCAN+U+rVV10 (U = 1.7 eV on Mn)", "program": "dft", "known_error": "In our tests on 74 crystals, none a known magnet or with a U, 83 quadrupole couplings lay typically 10% from the measured ones, but small ones can be far off, and in four salts with nearly degenerate d orbitals Fe's Mössbauer splittings were mostly 1.6 to 3 times too large."}, "notes": ["The gradients are for atoms at rest. Vzz is the tensor's principal value of largest size. A coupling is the size of eQVzz/h, for the isotope's tabulated quadrupole moment Q (Stone, IAEA, INDC(NDS)-0833, 2021). A site's number counts its element's sites in the structure's order.", "Spin–orbit coupling is left out, which can move the gradients at and beside In. In our tests it moved some heavy elements' by next to nothing, and Bi's in Bi₂Se₃ by over half.", "The gradients are those of the magnetic state, whose order, uneven filling of the orbitals or slight distortion can give a site a gradient or an asymmetry that the structure's symmetry forbids. Where it makes a site's atoms differ, the largest is given. An NQR line leaves out the hyperfine field of that order, which would split it.", "The remaining notes are on the crystal's structure and ground state.", "In our tests on five chlorides and bromides, the gap in r²SCAN with a U was up to 1.5 eV too narrow.", "r²SCAN+U+rVV10 can choose the wrong magnetic order, or give one to a crystal that really has none."], "caution": "The crystal's structure or ground state is in some doubt; see the notes after the results.", "values": {"sites": {"Na": {"Vzz_1e21_V_per_m2": 0.6, "asymmetry": 0.36, "isotope": "23Na", "quadrupole_coupling_size_MHz": 1.51, "highest_NQR_line_MHz": 0.773}, "Mn": {"Vzz_1e21_V_per_m2": 1.87, "asymmetry": 0.59, "isotope": "55Mn", "quadrupole_coupling_size_MHz": 14.9, "highest_NQR_line_MHz": 4.23}, "In1": {"Vzz_1e21_V_per_m2": -3.22, "asymmetry": 0.36, "isotope": "115In", "quadrupole_coupling_size_MHz": 60.2, "highest_NQR_line_MHz": 9.93}, "In2": {"Vzz_1e21_V_per_m2": 1.62, "asymmetry": 0.03, "isotope": "115In", "quadrupole_coupling_size_MHz": 30.3, "highest_NQR_line_MHz": 5.05}, "Cl1": {"Vzz_1e21_V_per_m2": -6.31, "asymmetry": 0.77, "Vzz_axis": "at 90° to its shortest bond (to Mn)", "isotope": "35Cl", "quadrupole_coupling_size_MHz": 12.5, "highest_NQR_line_MHz": 6.83}, "Cl2": {"Vzz_1e21_V_per_m2": -1.67, "asymmetry": 0.32, "Vzz_axis": "at 64° to its shortest bond (to Na)", "isotope": "35Cl", "quadrupole_coupling_size_MHz": 3.3, "highest_NQR_line_MHz": 1.68}, "Cl3": {"Vzz_1e21_V_per_m2": 5.16, "asymmetry": 0.1, "Vzz_axis": "towards a neighbouring Mn", "isotope": "35Cl", "quadrupole_coupling_size_MHz": 10.2, "highest_NQR_line_MHz": 5.11}, "Cl4": {"Vzz_1e21_V_per_m2": 3.91, "asymmetry": 0.59, "Vzz_axis": "towards a neighbouring Mn", "isotope": "35Cl", "quadrupole_coupling_size_MHz": 7.72, "highest_NQR_line_MHz": 4.08}, "Cl5": {"Vzz_1e21_V_per_m2": 4.04, "asymmetry": 0.3, "Vzz_axis": "towards a neighbouring Mn", "isotope": "35Cl", "quadrupole_coupling_size_MHz": 7.97, "highest_NQR_line_MHz": 4.05}}}, "structure": {"cell": {"a": 4.047, "b": 17.22, "c": 13.424}, "sites": [["Na", "4a", 0, 0.2128, 0], ["Mn", "4a", 0, 0.4787, 0.4373], ["In", "4a", 0, 0.1106, 0.6754], ["In", "4a", 0, 0.1583, 0.2909], ["Cl", "4a", 0, 0.0477, 1.0345], ["Cl", "4a", 0, 0.2813, 0.6397], ["Cl", "4a", 0, 0.3391, 0.3738], ["Cl", "4a", 0, 0.3795, 0.9977], ["Cl", "4a", 0, 0.4765, 0.7679]], "relaxed_in": "r²SCAN+U+rVV10 (U = 1.7 eV on Mn)", "starting_structure": "a calculated one from the Alexandria database"}, "ground_state": {"method": "r²SCAN+U+rVV10", "program": "dft", "energy_above_hull_meV_per_atom": 48, "magnetic_order": "antiferromagnetic"}, "notes_on_the_results": {"notes": ["By Löwdin's projections, Cl1's p orbital along the axis of Vzz holds 1.91 electrons, and the two across it 1.85 each on average; Cl3's p orbital along the axis of Vzz holds 1.83 electrons, and the two across it 1.90 each on average; Cl5's p orbital along the axis of Vzz holds 1.83 electrons, and the two across it 1.83 each on average. These counts move charge from anions to cations, so they compare only between sites with like neighbours, and to about 0.03 electron. In our tests an imbalance of under 0.2 electron followed the gradient poorly.", "The remaining notes are on the crystal's structure and ground state.", "The crystal's relaxation moved far from the starting structure."]}, "run_times": {"this_property": ["r²SCAN+U+rVV10 single point with electric field gradients (36 atoms, 48 k-points, spin-polarised): 2.0 min on 16 vCPUs (Intel Xeon).", "r²SCAN+U+rVV10 single point (36 atoms, 48 k-points, spin-polarised): 91 s on 16 vCPUs (AMD EPYC).", "Together these used 57 vCPU-minutes."]}}